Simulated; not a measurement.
{"fragment": "AlClI", "formula": "AlClI", "face": "NiAl(100)", "about": "Part of a network of reactions for the thermal atomic layer deposition of NiAl on itself. The slab was cut from the crystal at rev-vdW-DF2's lattice (a = 2.881 Å), and is 8.6 Å thick, with its lowest 57% of atoms held and Al outermost. In rev-vdW-DF2 its surface energy is 26% above that of the lowest face that was tried, (110), at chemical potentials midway between those of the film's equilibria with its two neighbouring solids. In rev-vdW-DF2's tests of this slab with Cl, CO and an adatom, a finer k-mesh than the energies' moved an energy of adsorption by up to 0.02 eV (1.4%), a wider cell (where the site was the same) by 0.007 eV (0.4%), and more held layers by 0.03 eV (1.9%), where the percentages are of those energies' mean size.", "method": "Plane-wave PAW DFT. rev-vdW-DF2 made the structures and vibrations, from starts that learned potentials proposed, and r²SCAN+rVV10, optB88-vdW and RPBE are single points on those structures. optB88-vdW is close kin to rev-vdW-DF2, so their agreement shows little, and RPBE has no dispersion, so it binds large fragments too weakly. A star marks what is adsorbed. Each fragment is alone in its cell on a clean face, where a film that grows is crowded and rough. Energies are electronic, with no zero-point energy unless they say so. The slab is Al48Ni36, with its lowest 48 atoms held, in a cell of 1.00 nm² by 25 Å, with a dipole correction. Its k-mesh is 2×2 shifted for structures and 3×3 shifted for energies, which are extrapolated from a Gaussian smearing of 0.2 eV. Each energy had a search for lower electronic states. rev-vdW-DF2's also tested for a magnet, and the other methods have spin only where it found one. Free molecules and solids were relaxed in rev-vdW-DF2 too, in cells and meshes of their own, and each method has one cutoff for them and the slab. Atoms count as bonded within 1.22 times the sum of their covalent radii plus 0.1 Å, and hollows of different stacking aren't told apart. Wavenumbers are with the slab held still, so by the reduced mass the stretch of a bond to one of its atoms is too low, by up to about half where that atom is much the lighter.", "search": "The learned potential PET-MAD relaxed 112 starts, which were made by docking it at random sites. It then tried 64 changes to the lowest. Another learned potential relaxed 144 more starts. DFT relaxed 5 of the proposed structures.", "known_errors": ["Against 9 binding energies of H, O and small molecules on Ru, Rh and Ir, derived from measurements, the mean absolute error was 0.33 eV (29% of the mean size) in rev-vdW-DF2, 0.49 (43%) in r²SCAN+rVV10, 0.33 (29%) in optB88-vdW and 0.29 (25%) in RPBE. In rev-vdW-DF2, all of them were too strong. RPBE's error is mostly that of NH₃ and two alkanes, which it binds too weakly or not at all. In rev-vdW-DF2, 7 differences between them of over 0.2 eV (0.61 on average) were 25% off, and 100% had the right sign. So rev-vdW-DF2 missed our pass mark (0.2 eV and 25%, with differences under 50% off and 85% right in sign). Trends between faces are barely tested. No measured case had a halogen, a precursor or a large ligand, or was on Mo or a compound.", "In all 26 whole reactions that were checked against tabulated enthalpies (of metal halides, carbonyls and RuO₄), all four methods put the way from the gaseous precursor to the film too far uphill, by a mean 1.6 to 1.9 eV a molecule (47% to 57% of the mean size). Their spread doesn't show this error, and how it's shared among the steps is unknown.", "A random 75 early fragments were searched again, about three times as hard and from another seed. In rev-vdW-DF2 that found a state over 0.1 eV lower (3% of a mean formation energy) in 6 of them, by at most 0.8 eV. The larger ones among them had had about 50 to 65 starts on PET-MAD, where later ones have 112."], "first_starts_that_became_something_else_on_PET-MAD": {"AlCl* + I*": 45, "AlI* + Cl*": 1}, "formation_energy_eV": {"reaction": "Al(solid) + HCl(g) + HI(g) → AlClI* + H2(g)", "rev-vdW-DF2": -3.82, "r²SCAN+rVV10": -3.92, "optB88-vdW": -4.05, "RPBE": -3.21, "range": "0.84 eV, 22% of their mean size (0.23 eV without RPBE)", "signs": "agree"}, "in_rev-vdW-DF2": {"bonded": "Al to 2 Al; I to 1 Al", "bonds_to_the_slab_Å": {"Al1–Al(s)": [2.58, 2.62], "I3–Al(s)": [2.71]}, "own_bonds_Å": {"Al1–Cl2": 2.13, "Al1–I3": 2.84}, "bader_charge_e": -0.79, "bader_charges_e": {"Al1": 0.75, "Cl2": -0.82, "I3": -0.73}, "work_function_eV": {"clean": 4.22, "with_it": 4.9}, "largest_move_of_a_slab_atom_Å": 0.13, "poses_and_their_eV_above_it_on_the_structures_mesh": [["Al to 2 Al; I to 1 Al", 0.0], ["Al to 4 Al; I to 1 Al", 0.08], ["Al to 2 Al; Cl to 1 Al", 0.12]], "structure_Å": "Al1 0.00 0.00 2.22; Cl2 -0.60 -0.64 4.16; I3 2.22 1.70 2.70; Al(s) -1.38 0.70 0.11; Al(s) 1.00 -0.99 0.05; Al(s) 2.55 1.46 0.02"}, "doubts": ["Some of these results are doubtful; see the notes after them."], "notes_on_the_results": {"doubts": ["In DFT 1 of its 5 starts didn't stay whole, and the lowest of those became AlCl* + I*, so this minimum may be a high and short-lived one, whose energy is no guide to how strongly the face binds it."]}, "run_times": ["a search for a fragment's poses with the learned potential PET-MAD (87 atoms): 482 s on 16 vCPUs (Intel Xeon).", "relaxations with a learned potential, and not DFT (87 atoms): 17 s on one shared H100.", "rev-vdW-DF2 relaxation of a slab, 6 runs (84 to 87 atoms): 53 to 164 s each on 16 vCPUs (AMD EPYC, Intel Xeon).", "rev-vdW-DF2 single point on a slab, with a search for lower electronic states, 4 runs (84 to 87 atoms): 25 to 706 s each on 16 vCPUs (AMD EPYC, Intel Xeon).", "r²SCAN+rVV10 single point on a slab, with a search for lower electronic states, 2 runs (84 to 87 atoms): 95 to 214 s each on 16 vCPUs (AMD EPYC, Intel Xeon).", "optB88-vdW single point on a slab, with a search for lower electronic states, 2 runs (84 to 87 atoms): 37 to 81 s each on 16 vCPUs (AMD EPYC, Intel Xeon).", "RPBE single point on a slab, with a search for lower electronic states, 2 runs (84 to 87 atoms): 41 to 58 s each on 16 vCPUs (AMD EPYC, Intel Xeon).", "rev-vdW-DF2 force constants of an adsorbate by finite differences in the DFT code (87 atoms): 332 s on 16 vCPUs (Intel Xeon)."]}